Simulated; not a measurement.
{"title": "GeH₃SiH₃(g) + H* → SiH₃* + GeH₄(g), at a surface Ge atom next to Si on H-covered Si(001)-2×1", "sort": "exchange with a surface group", "process": "epitaxy on Si from the vapour, or its doping, pretreatment or contamination", "equation": "GeH₃SiH₃(g) + H* → SiH₃* + GeH₄(g)", "surface": "H-covered Si(001)-2×1: rows of dimers, eight to a cell. Each dangling bond bears H. The site is the two atoms of one dimer (Ge and Si), which each bear H. The step takes place at the first of those two atoms. In the equation, * marks a group on the surface.", "molecules": ["germylsilane"], "series": [{"series": "exchange with a surface group, as the reaction changes (crystal: Si; face: (001)-2×1; cover of the other sites: H; at a surface Ge atom next to Si)", "what_changes": "the reaction", "here": "GeH₃SiH₃(g) + H* → SiH₃* + GeH₄(g)"}, {"series": "exchange with a surface group, as the site's atoms change (reaction: GeH₃SiH₃(g) + H* → SiH₃* + GeH₄(g); crystal: Si; face: (001)-2×1; cover of the other sites: H)", "what_changes": "the site's atoms", "here": "at a surface Ge atom next to Si"}], "method": {"slab": "The slab has 7 atomic layers, and was built at the bulk's r²SCAN+rVV10 lattice constants. Its lowest two layers are held, as is the underside's ending of H. The top's reconstruction and cover were chosen, and weren't tested against others. For this record DFT relaxed all but the 64 held atoms of the slab's 160 (GeSi₁₁₁H₄₈), in a periodic cell of 15.37 by 15.37 Å at 90° (2.36 nm²) that is 27.5 Å high. Any DFT that went into making the slab beforehand, as for its lattice constants, was done in our DFT code, another plane-wave PAW code.", "dft": "Plane-wave PAW DFT in VASP 6.6.1, with a cutoff of 500 eV, the single k-point (0.25, 0.25), Gaussian smearing of 0.02 eV and a dipole correction. Each gas is one molecule in a box, at the same cutoff. The PAW datasets are VASP's Ge_d, H_GW and Si, whose projectors are applied in real space on slabs. Structures were converged on r²SCAN+rVV10's own forces, to 0.03 eV/Å unless a doubt says otherwise, by our optimiser, in which a learned potential only chooses the next point. Each energy is then a single point from a fresh start, with its total moment held at a whole number. Where a closed shell on a slab had orbitals that polarise easily, or a narrow gap, a start with opposed moments was tried too, and a triplet if that won, if the gap was narrow or, in r²SCAN+rVV10, if one atom had filled and empty levels close together. A molecule with a small gap was tried at other total moments. Other methods began from r²SCAN+rVV10's moments, and on a slab kept an open shell's total. The lowest state is given, and that search can miss a lower one. The values in HSE06-D3(BJ), rev-vdW-DF2 and RPBE are such single points on r²SCAN+rVV10's structures, and not those methods' own minima or saddles. RPBE has no dispersion term, so can put a state that dispersion binds, as it does a large adsorbed molecule, far too high. Short launches in RPBE start each run, seed its spins, and print the charges of r²SCAN+rVV10's orbitals, which they then hold still. Their energies and forces, of which VASP can warn, aren't used.", "search": "Paths were searched with the potential PET-MAD (PET-MAD-S 1.6, learned from r²SCAN without spin), with D3(BJ) added. From 2 choices of reacting atoms it relaxed 112 poses with the bonds half made, tried to climb from 16 of them to saddles, and drove the bonds from 10 other starts, and found 11 paths, repeats included. The choices were of these sorts: the two bonds swap partners; the molecule's Si atom gives one of its own H atoms to the leaving group, and takes the surface's. 6 of the lowest paths were then tried in DFT. The record gives one that runs downhill from the gas if there is one, and otherwise the lowest, preferring those without side reactions. Each saddle has a negative curvature in DFT, and was followed down on both sides. A lower path, or another reaction altogether, may exist. Any barrier between the gas and the path's start wasn't searched for in DFT.", "clusters": "A value “on a cluster” is the slab's in HSE06-D3(BJ), plus the named method's less HSE06-D3(BJ)'s on H16Ge2Si4, which is cut from each structure around the reacting atoms, with H on its 8 cut bonds. A gas is its own cluster. Those runs are PySCF's, all-electron and scalar-relativistic (X2C), with density fitting and no counterpoise correction. The functionals are in x2c-TZVPPall with added diffuse functions, and the VV10 and rVV10 terms are evaluated on densities that were converged without them. CCSD(T) is on restricted Hartree–Fock orbitals in x2c-TZVPPall, with a frozen core, and without the empty natural orbitals that MP2 and HSE06 hardly fill. MP2 adds those orbitals and the step to x2c-QZVPPall with diffuse functions, without extrapolating. Whatever the cluster leaves out, such as most of a molecule's binding by dispersion, stays the hybrid's. As a test of the cut, the change from r²SCAN+rVV10 to HSE06-D3(BJ) in the barrier differs by 0.04 eV between cluster and slab, or 2% of that value. In six other cases, ωB97M-V's values on a cluster lay a mean 0.07 eV (6%) from its values on the whole slab in our DFT code, mostly binding more, and 0.19 eV (25%) for one adsorption.", "zero_point_terms": "They are harmonic, from the vibrations of 14 atoms at and around the reacting bonds, with all the others held. Each is for r²SCAN+rVV10's own states, and needn't suit a method whose value is between others. DFT's are from central differences of 0.03 Å, which soften the turning of an X–H, so that a free H₂'s or HF's reads up to about 200i cm⁻¹. "}, "known_errors": ["This sort of step hasn't been checked against measurements. Where 17 of our saddles' energies from the gas were set against experiments, mostly for small molecules on silicon and metals, r²SCAN+rVV10 was off by 0.38 eV on average (70% of their mean size), and too low in 16. On the same structures the error was 0.30 eV (55%) in rev-vdW-DF2, 0.28 eV (51%) in RPBE. These checks, and any counts of repeated searches, are from calculations in our DFT code, another code. On our DFT code's structures for 81 cases, VASP's barriers and energies differed from that code's by a mean 0.016 eV in r²SCAN+rVV10 (1.4% of their mean size), by 0.009 eV or less in HSE06-D3(BJ) and RPBE (under 1%), and by 0.031 eV in rev-vdW-DF2 (3%). In the 38 quickest of 64 cases that were repeated whole, r²SCAN+rVV10's values differed by a median 0.013 eV (1%). But three of those searches ended with another path or site, and had values up to fourfold, or 1.5 eV, apart.", "In 94 random steps of this kind, a second search with two to four times the tries found a path more than 0.1 eV lower, or one with no barrier, in 6, where barriers averaged 1.0 eV. Six slower ones hadn't ended, and neither search can find a mechanism that wasn't among its routes.", "In our DFT code, a finer k-mesh moved barriers and reaction energies by under 0.01 eV on average (under 1%), and by 0.17 eV at most.", "Energies are electronic ones, extrapolated to no smearing, with no zero-point, thermal or entropy terms and no spin–orbit coupling. They hold for this slab and coverage, and the slab's size wasn't varied for this case."], "reacting_bonds": {"site_and_mechanism": "the molecule's Si atom gives one of its own H atoms to the leaving group, and takes the surface's", "bonds_to_form": ["Si162–Ge11", "Si162–H159", "H163–Ge161"], "bonds_to_break": ["Si162–Ge161", "Si162–H163", "Ge11–H159"]}, "outcome": "One saddle was found on the path.", "values": [{"quantity": "barrier", "definition": "The energy of the saddle less that of the adsorbed complex. The path itself starts 0.06 eV above the latter, and no barrier between those two was calculated.", "eV": {"r²SCAN+rVV10": 1.99, "CCSD(T) on a cluster": 2.21, "HSE06-D3(BJ)": 2.03, "rev-vdW-DF2": 1.83, "RPBE": 1.61, "ωB97M-V on a cluster": 2.14}, "agreement": "The slab's 3 methods with dispersion span 0.20 eV, or 10% of r²SCAN+rVV10's value.", "zero_point_term_to_add_eV": {"r²SCAN+rVV10": -0.09}}, {"quantity": "saddle's energy from the gas", "definition": "The energy of the saddle less that of the reactants apart. It's negative where the saddle lies below the gas's level.", "eV": {"r²SCAN+rVV10": 1.63, "CCSD(T) on a cluster": 1.71, "HSE06-D3(BJ)": 1.49, "rev-vdW-DF2": 1.45, "RPBE": 1.99, "ωB97M-V on a cluster": 1.63}, "agreement": "The slab's 3 methods with dispersion agree on the sign, and span 0.18 eV, or 11% of r²SCAN+rVV10's value. RPBE, without dispersion, has the same sign as r²SCAN+rVV10.", "zero_point_term_to_add_eV": {"r²SCAN+rVV10": -0.06}}, {"quantity": "reverse barrier", "definition": "The energy of the saddle less that of the path's end.", "eV": {"r²SCAN+rVV10": 2.05, "CCSD(T) on a cluster": 2.29, "HSE06-D3(BJ)": 2.08, "rev-vdW-DF2": 1.9, "RPBE": 1.93, "ωB97M-V on a cluster": 2.18}, "agreement": "The slab's 3 methods with dispersion span 0.18 eV, or 9% of r²SCAN+rVV10's value.", "zero_point_term_to_add_eV": {"r²SCAN+rVV10": -0.07}}, {"quantity": "largest rise", "definition": "Each method's own largest rise from one state to a later one, between the reactants and the products, among the states that it calculated. In r²SCAN+rVV10 it's from the adsorbed complex to the saddle.", "eV": {"r²SCAN+rVV10": 1.99, "CCSD(T) on a cluster": 2.21, "HSE06-D3(BJ)": 2.03, "rev-vdW-DF2": 1.83, "RPBE": 1.99, "ωB97M-V on a cluster": 2.14}, "agreement": "The slab's 3 methods with dispersion span 0.20 eV, or 10% of r²SCAN+rVV10's value.", "zero_point_term_to_add_eV": {"r²SCAN+rVV10": -0.09}}, {"quantity": "adsorption energy", "definition": "The energy of the adsorbed complex less that of the reactants apart. It's negative where the gas binds, before it reacts. Only places near the reacting sites were searched.", "eV": {"r²SCAN+rVV10": -0.36, "CCSD(T) on a cluster": -0.51, "HSE06-D3(BJ)": -0.54, "rev-vdW-DF2": -0.38, "RPBE": 0.38, "ωB97M-V on a cluster": -0.5}, "agreement": "The slab's 3 methods with dispersion agree on the sign, and span 0.18 eV, or 50% of r²SCAN+rVV10's value. RPBE, without dispersion, has the opposite sign to r²SCAN+rVV10.", "zero_point_term_to_add_eV": {"r²SCAN+rVV10": 0.03}}, {"quantity": "reaction energy", "definition": "The energy of the products apart less that of the reactants apart. It's negative where the step releases energy. The surface after was relaxed from this path's end, and may not be in its lowest form.", "eV": {"r²SCAN+rVV10": -0.27, "CCSD(T) on a cluster": -0.37, "HSE06-D3(BJ)": -0.37, "rev-vdW-DF2": -0.31, "RPBE": -0.1, "ωB97M-V on a cluster": -0.34}, "agreement": "The slab's 3 methods with dispersion agree on the sign, and span 0.10 eV, or 37% of r²SCAN+rVV10's value. RPBE, without dispersion, has the same sign as r²SCAN+rVV10.", "zero_point_term_to_add_eV": {"r²SCAN+rVV10": -0.01}}, {"quantity": "reaction energy before anything leaves", "definition": "The energy of the path's end less that of the reactants apart.", "eV": {"r²SCAN+rVV10": -0.42, "CCSD(T) on a cluster": -0.58, "HSE06-D3(BJ)": -0.59, "rev-vdW-DF2": -0.46, "RPBE": 0.06, "ωB97M-V on a cluster": -0.55}, "agreement": "The slab's 3 methods with dispersion agree on the sign, and span 0.17 eV, or 40% of r²SCAN+rVV10's value. RPBE, without dispersion, has the opposite sign to r²SCAN+rVV10.", "zero_point_term_to_add_eV": {"r²SCAN+rVV10": 0.01}}, {"quantity": "desorption energy of what leaves", "definition": "The energy of the products apart less that of the path's end. It includes the surface's relaxation afterwards, and no barrier to it was searched for.", "eV": {"r²SCAN+rVV10": 0.15, "CCSD(T) on a cluster": 0.21, "HSE06-D3(BJ)": 0.22, "rev-vdW-DF2": 0.15, "RPBE": -0.17, "ωB97M-V on a cluster": 0.21}, "agreement": "The slab's 3 methods with dispersion agree on the sign, and span 0.07 eV, or 47% of r²SCAN+rVV10's value. RPBE, without dispersion, has the opposite sign to r²SCAN+rVV10.", "zero_point_term_to_add_eV": {"r²SCAN+rVV10": -0.02}}], "rate_constants": {"about": "log₁₀ of rates in s⁻¹ over one saddle at one site, by harmonic transition-state theory. Each takes its method's energies, and r²SCAN+rVV10's quantum vibrations of the atoms that the zero-point terms cover, with those under 50 cm⁻¹ raised to that. The spread is that of the methods with dispersion. It isn't the whole error, since tunnelling, other paths, anharmonic motion and the other atoms' entropy are left out. None is given where a barrier is too low for the theory, or from a molecule that the method binds by under 3kT. They haven't been checked against measurements, and aren't rates of growth or etching.", "tables": [{"of": "From the gas over the saddle. It's for a free site and an ideal gas at 1 Torr, and holds while adsorbed molecules mostly desorb again. None is given where they would mostly fill the site.", "rates": [{"celsius": 400, "log10_per_second": {"r²SCAN+rVV10": -9.8, "CCSD(T) on a cluster": -10.4, "HSE06-D3(BJ)": -8.7, "rev-vdW-DF2": -8.4, "RPBE": -12.5, "ωB97M-V on a cluster": -9.8}, "spread_in_decades": 2.0}, {"celsius": 600, "log10_per_second": {"r²SCAN+rVV10": -6.9, "CCSD(T) on a cluster": -7.3, "HSE06-D3(BJ)": -6.1, "rev-vdW-DF2": -5.8, "RPBE": -9.0, "ωB97M-V on a cluster": -6.9}, "spread_in_decades": 1.5}, {"celsius": 800, "log10_per_second": {"r²SCAN+rVV10": -5.0, "CCSD(T) on a cluster": -5.4, "HSE06-D3(BJ)": -4.3, "rev-vdW-DF2": -4.1, "RPBE": -6.7, "ωB97M-V on a cluster": -5.0}, "spread_in_decades": 1.3}, {"celsius": 1000, "log10_per_second": {"r²SCAN+rVV10": -3.7, "CCSD(T) on a cluster": -4.0, "HSE06-D3(BJ)": -3.1, "rev-vdW-DF2": -2.9, "RPBE": -5.1, "ωB97M-V on a cluster": -3.7}, "spread_in_decades": 1.1}]}, {"of": "From the adsorbed complex over the saddle. The molecule can desorb instead, so this doesn't rank gases by how readily they react.", "rates": [{"celsius": 400, "log10_per_second": {"r²SCAN+rVV10": -1.3, "CCSD(T) on a cluster": -3.0, "HSE06-D3(BJ)": -1.5, "rev-vdW-DF2": 0.0, "RPBE": null, "ωB97M-V on a cluster": -2.4}, "spread_in_decades": 3.0}, {"celsius": 600, "log10_per_second": {"r²SCAN+rVV10": 2.1, "CCSD(T) on a cluster": 0.8, "HSE06-D3(BJ)": 1.8, "rev-vdW-DF2": 3.0, "RPBE": null, "ωB97M-V on a cluster": 1.2}, "spread_in_decades": 2.2}, {"celsius": 800, "log10_per_second": {"r²SCAN+rVV10": 4.1, "CCSD(T) on a cluster": 3.1, "HSE06-D3(BJ)": 4.0, "rev-vdW-DF2": 4.9, "RPBE": null, "ωB97M-V on a cluster": 3.5}, "spread_in_decades": 1.8}, {"celsius": 1000, "log10_per_second": {"r²SCAN+rVV10": 5.6, "CCSD(T) on a cluster": 4.7, "HSE06-D3(BJ)": 5.4, "rev-vdW-DF2": 6.2, "RPBE": null, "ωB97M-V on a cluster": 5.0}, "spread_in_decades": 1.5}]}, {"of": "Backwards from the path's end over the saddle. The molecule can desorb instead, so this doesn't rank gases by how readily they react.", "rates": [{"celsius": 400, "log10_per_second": {"r²SCAN+rVV10": null, "CCSD(T) on a cluster": -5.2, "HSE06-D3(BJ)": -3.6, "rev-vdW-DF2": null, "RPBE": null, "ωB97M-V on a cluster": -4.4}}]}]}, "notes": ["HSE06-D3(BJ)'s exact exchange is on VASP's coarser grid (PRECFOCK = Fast). "], "states": {"about": "All of these are r²SCAN+rVV10's, unless a key names another method. An atom's number is its place in the cell, and a bonded neighbour is any atom within about 1.3 times the sum of the covalent radii, which at a saddle can be a mere contact. Energies count from the surface before the step, with any arriving gas far away. An imaginary wavenumber is from DFT's curvature along a direction that the optimiser's model gave, so its size is roughly a lower limit. Stiff vibrations are the harmonic ones above 1300 cm⁻¹, of the atoms around the reacting bonds alone. A slab's gap and edges are those of the whole thin slab at its k-points, surface states and underside included, so they aren't the material's own. Those points omit Γ, so they can overstate even the slab's gap, and serve only to compare states. Where a molecule has no bound empty level, its LUMO is a state of its box. The dipole is the whole cell's, and is positive where its positive end is on top. Bader's charges are left out where their basins were doubtful, and on a slab with covalent bonds between like atoms, where their signs can mislead. Hirshfeld's are on another scale, and are usually several times smaller. ", "in_order": [{"state": "the surface before the step", "is": "a minimum", "lengths_Å": {"Ge11–H159": 1.54}, "stiff_vibrations_per_cm": [2063, 2158], "bonded_neighbours_Å": {"Ge11": "H159 1.54, Si23 2.39, Si27 2.39, Si12 2.45", "H159": "Ge11 1.54"}, "hirshfeld_charges_e": {"Ge11": 0.05, "H159": -0.06}, "gap_eV": {"r²SCAN+rVV10": 1.98, "HSE06-D3(BJ)": 2.42}, "band_edges_from_the_vacuum_eV": {"r²SCAN+rVV10": {"highest_filled": -5.38, "lowest_empty": -3.39}, "HSE06-D3(BJ)": {"highest_filled": -5.61, "lowest_empty": -3.2}}, "dipole_e_Å": 0.21}, {"state": "the arriving gas", "is": "a molecule of GeSiH₆", "lengths_Å": {"H163–Ge161": 3.19, "Si162–Ge161": 2.36, "Si162–H163": 1.48}, "stiff_vibrations_per_cm": [2130, 2144, 2145, 2215, 2228, 2229], "bonded_neighbours_Å": {"Ge161": "H167 1.53, H166 1.53, H168 1.53, Si162 2.36", "Si162": "H164 1.48, H165 1.48, H163 1.48, Ge161 2.36", "H163": "Si162 1.48"}, "hirshfeld_charges_e": {"Ge161": 0.18, "Si162": 0.23, "H163": -0.07}, "homo_lumo_gap_eV": {"r²SCAN+rVV10": 7.08, "HSE06-D3(BJ)": 7.29}}, {"state": "the adsorbed complex", "is": "a minimum off the path, the lowest that was found with the gas whole, which may lie at another site", "energy_eV": -0.36, "lengths_Å": {"H163–Ge161": 3.21, "Si162–Ge161": 2.38, "Si162–H163": 1.48, "Ge161–H151": 2.87, "Si162–H150": 2.82}, "stiff_vibrations_per_cm": [2066, 2103, 2124, 2133, 2159, 2192, 2210, 2217], "bonded_neighbours_Å": {"H150": "Si6 1.49", "H151": "Si7 1.49", "Ge161": "H168 1.53, H166 1.53, H167 1.53, Si162 2.38", "Si162": "H165 1.48, H163 1.48, H164 1.49, Ge161 2.38", "H163": "Si162 1.48"}, "hirshfeld_charges_e": {"H150": -0.07, "H151": -0.07, "Ge161": 0.17, "Si162": 0.21, "H163": -0.07}, "gap_eV": {"r²SCAN+rVV10": 1.98, "HSE06-D3(BJ)": 2.41}, "dipole_e_Å": 0.21}, {"state": "the path's start", "is": "a minimum", "energy_eV": -0.3, "lengths_Å": {"Si162–Ge11": 4.26, "Si162–H159": 3.08, "H163–Ge161": 3.2, "Si162–Ge161": 2.37, "Si162–H163": 1.48, "Ge11–H159": 1.54}}, {"state": "the saddle", "is": "a saddle", "energy_eV": 1.63, "lengths_Å": {"Si162–Ge11": 3.61, "Si162–H159": 2.23, "H163–Ge161": 1.73, "Si162–Ge161": 2.84, "Si162–H163": 1.62, "Ge11–H159": 1.57}, "angles_deg": {"Ge161–Si162–Ge11": 150, "H163–Si162–Ge11": 165, "H159–Ge11–Si162": 22, "Ge161–Si162–H159": 156, "H163–Si162–H159": 170, "Ge11–H159–Si162": 144, "Si162–Ge161–H163": 31, "Si162–H163–Ge161": 116}, "stiff_vibrations_per_cm": [1664, 1811, 2055, 2072, 2135, 2160, 2164, 2170], "bonded_neighbours_Å": {"Ge11": "H159 1.57, Si23 2.39, Si27 2.39, Si12 2.45", "H159": "Ge11 1.57", "Ge161": "H166 1.52, H168 1.52, H167 1.53, H163 1.73, Si162 2.84", "Si162": "H165 1.51, H164 1.51, H163 1.62, Ge161 2.84", "H163": "Si162 1.62, Ge161 1.73"}, "hirshfeld_charges_e": {"Ge11": 0.06, "H159": -0.07, "Ge161": 0.29, "Si162": 0.08, "H163": -0.05}, "gap_eV": {"r²SCAN+rVV10": 1.96, "HSE06-D3(BJ)": 2.4}, "dipole_e_Å": 0.27}, {"state": "the path's end", "is": "a minimum", "energy_eV": -0.42, "lengths_Å": {"Si162–Ge11": 2.38, "Si162–H159": 1.48, "H163–Ge161": 1.52, "Si162–Ge161": 5.72, "Si162–H163": 4.33, "Ge11–H159": 3.22}, "stiff_vibrations_per_cm": [2147, 2156, 2164, 2167, 2171, 2191, 2208, 2213], "bonded_neighbours_Å": {"Ge11": "Si162 2.38, Si23 2.40, Si27 2.40, Si12 2.45", "H159": "Si162 1.48", "Ge161": "H167 1.52, H163 1.52, H168 1.52, H166 1.52", "Si162": "H159 1.48, H165 1.49, H164 1.49, Ge11 2.38", "H163": "Ge161 1.52"}, "hirshfeld_charges_e": {"Ge11": -0.01, "H159": -0.07, "Ge161": 0.24, "Si162": 0.21, "H163": -0.06}, "gap_eV": {"r²SCAN+rVV10": 1.98, "HSE06-D3(BJ)": 2.41}, "dipole_e_Å": 0.26}, {"state": "the surface after the step", "is": "a minimum", "lengths_Å": {"Si162–Ge11": 2.37, "Si162–H159": 1.48, "Ge11–H159": 3.2}, "stiff_vibrations_per_cm": [2152, 2198, 2215, 2216], "bonded_neighbours_Å": {"Ge11": "Si162 2.37, Si23 2.40, Si27 2.40, Si12 2.45", "H159": "Si162 1.48", "Si162": "H165 1.48, H159 1.48, H164 1.48, Ge11 2.37"}, "hirshfeld_charges_e": {"Ge11": -0.01, "H159": -0.07, "Si162": 0.21}, "gap_eV": {"r²SCAN+rVV10": 1.98, "HSE06-D3(BJ)": 2.42}, "band_edges_from_the_vacuum_eV": {"r²SCAN+rVV10": {"highest_filled": -5.37, "lowest_empty": -3.39}, "HSE06-D3(BJ)": {"highest_filled": -5.62, "lowest_empty": -3.2}}, "dipole_e_Å": 0.23}, {"state": "the leaving gas", "is": "a molecule of GeH₄", "lengths_Å": {"H163–Ge161": 1.52}, "stiff_vibrations_per_cm": [2158, 2173, 2173, 2177], "bonded_neighbours_Å": {"Ge161": "H166 1.52, H168 1.52, H167 1.52, H163 1.52", "H163": "Ge161 1.52"}, "hirshfeld_charges_e": {"Ge161": 0.25, "H163": -0.06}, "homo_lumo_gap_eV": {"r²SCAN+rVV10": 8.41, "HSE06-D3(BJ)": 8.65}}]}, "structures": {"about": "Positions in Å of the reacting groups and the atoms that hold them, with the vacuum along +z. The slab is periodic in its plane, so two bonded atoms may be printed a cell apart. The minima and saddles are r²SCAN+rVV10's.", "the path's start": "Ge11 8.41 7.69 15.02; Si12 10.86 7.69 14.98; Si23 7.79 5.74 13.77; Si27 7.79 9.63 13.76; H159 7.88 7.70 16.46; Ge161 3.56 5.44 18.80; Si162 5.60 6.15 17.83; H163 6.75 5.50 18.52; H164 5.66 5.79 16.38; H165 5.73 7.62 17.97; H166 2.37 5.79 17.91; H167 3.55 3.93 19.03; H168 3.37 6.13 20.15", "the saddle": "Ge11 8.40 7.69 14.99; Si12 10.85 7.69 14.99; Si23 7.79 5.73 13.76; Si27 7.78 9.64 13.75; H159 7.86 7.62 16.46; Ge161 4.19 5.47 19.01; Si162 6.60 6.43 17.85; H163 5.91 5.48 18.98; H164 5.86 5.81 16.69; H165 5.67 7.60 18.08; H166 3.24 6.02 17.96; H167 4.04 3.96 19.13; H168 3.96 6.14 20.36", "the path's end": "Ge11 8.39 7.68 15.04; Si12 10.84 7.69 14.99; Si23 7.80 5.75 13.74; Si27 7.79 9.63 13.76; H159 8.33 7.05 18.20; Ge161 2.26 5.48 18.67; Si162 7.38 7.57 17.19; H163 3.72 5.89 18.80; H164 6.21 6.66 17.10; H165 6.91 8.92 17.61; H166 1.77 5.80 17.26; H167 2.12 3.99 18.92; H168 1.42 6.25 19.68"}, "run_times": ["relaxations with the learned potential PET-MAD and D3(BJ) (160 atoms): 31 s on 8 vCPUs (AMD EPYC).", "search for the step's paths with the learned potential PET-MAD and D3(BJ) (168 atoms): 6,201 s on 16 vCPUs (AMD EPYC).", "single points of a molecule or a capped cluster in HSE06-D3(BJ), ωB97M-V, r²SCAN+rVV10, in a triple-zeta basis, in PySCF, 7 runs (5 to 22 atoms): 16 to 165 s each on 8 vCPUs (AMD EPYC).", "CCSD(T) of a molecule or a capped cluster in a triple-zeta basis, with MP2 in a quadruple-zeta one, in PySCF, 4 runs (5 to 17 atoms): 12 to 252 s each on 8 vCPUs (AMD EPYC, Intel Xeon).", "CCSD(T) of a molecule or a capped cluster in a triple-zeta basis, with MP2 in a quadruple-zeta one, in PySCF, 3 runs (22 atoms): 797 to 839 s each on 16 vCPUs (AMD EPYC)."]}